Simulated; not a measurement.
{"formula": "La9AlSn2", "space_group": "P4/mmm", "property": "plasma frequency and Fermi velocity", "method": {"name": "r²SCAN", "program": "The DFT code and BoltzTraP2 26.3.1", "known_error": "In our tests on 28 metals, its plasma frequencies missed the measured ones by 13% in the median and were mostly too high, most of all in the magnets Fe and FeSn, at 1.7 and 2.6 times the measured."}, "notes": ["BoltzTraP2 interpolated the bands from 2464 irreducible k-points. The sums over the Fermi surface are at 300 K, without spin–orbit coupling. The plasma frequency is Drude's, unscreened. All electrons are taken to have one mean free path λ, which isn't calculated. Correlations that make electrons heavier are left out.", "These are the figures of the magnetic order that is given, and can change much with that order."], "caution": "The crystal's structure or ground state is in some doubt; see the notes after the results.", "structure": {"cell": {"a": 5.032, "c": 15.082}, "sites": [["La", "1a", 0, 0, 0], ["La", "2e", 0, 0.5, 0.5], ["La", "2g", 0, 0, 0.3315], ["La", "4i", 0, 0.5, 0.1641], ["Al", "1c", 0.5, 0.5, 0], ["Sn", "2h", 0.5, 0.5, 0.332]], "relaxed_in": "r²SCAN", "starting_structure": "a calculated one from the Alexandria database"}, "values": {"plasma_frequency_eV": 3.53, "rms_fermi_velocity_1e5_m_per_s": 3.5, "resistivity_times_mean_free_path_1e-16_ohm_m2": 15.0, "lowest_plasma_frequency_eV": 3.5, "highest_plasma_frequency_eV": 3.55, "resistivity_times_mean_free_path_along_best_axis_1e-16_ohm_m2": 14.7, "resistivity_times_mean_free_path_along_worst_axis_1e-16_ohm_m2": 15.6, "spin_polarisation_of_current_percent": 0}, "ground_state": {"method": "r²SCAN", "program": "dft", "energy_above_hull_meV_per_atom": 13, "magnetic_order": "ferromagnetic", "kind_of_order_is_decided_in_this_method": false}, "notes_on_the_results": {"notes": ["The plasma frequency is 3.55 eV in the ab plane and 3.50 along c, with a root mean square of 3.53.", "The resistivity times λ is 14.7 × 10⁻¹⁶ Ω m² in the ab plane and 15.6 along c, with a harmonic mean of 15.0.", "The mean plasma frequency is 2.50 eV for the majority spin and 2.50 eV for the minority spin, which add in squares. In these sums the two spins have 0.60 and 0.64 states per eV and atom, with root-mean-square velocities of 3.56 and 3.45 × 10⁵ m/s. With one relaxation time, the current's spin polarisation is 0%.", "The remaining notes are on the crystal's structure and ground state.", "The magnetic order is undecided, since the lowest states are too close to rank with confidence. DFT often gives a metal weak moments that the real one lacks, so this one's may not be real."]}, "run_times": {"this_property": ["r²SCAN single point with band energies, 15 runs (12 atoms, 256 k-points, spin-polarised): from 41 s (bands at 30 k-points) to 2.0 min (bands at 616 k-points) on 16 vCPUs (AMD EPYC), summing to 23 min.", "BoltzTraP2, band interpolation and Boltzmann transport, 6 runs (12 atoms): from 5 s (23 bands, 30 irreducible k-points) to 55 s (28 bands, 2,464 irreducible k-points) on 4 vCPUs (Intel Xeon), summing to 94 s.", "Together these used 6.1 vCPU-hours."]}}